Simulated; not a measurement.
{"formula": "Bi2PdO4", "space_group": "I4cm", "property": "band gap", "method": {"name": "HSE06, without phonons or spin–orbit coupling, but for the values that name the coupling", "program": "dft", "known_error": "We have no test on such crystals, and in our tests on nine compounds of Pd, Pt or Ir without moments, none an oxide, fluoride or chloride, HSE06 missed the measured gap by 0.3 eV on average, either way."}, "notes": ["HSE06's band edges were sought on its k-mesh, at points where the ground state's bands lie at or near their edges, and where its own levels pointed to a narrower gap. So a place that symmetry doesn't fix is usually taken from those bands, and is only rough.", "The change that spin–orbit coupling makes to the gap is from HSE06 made self-consistent with it.", "Coordinates of k are in the reciprocal axes of the conventional cell.", "The remaining notes are on the crystal's structure and ground state.", "A real form can lie above another if it is made at high pressure or temperature. DFT can also misrank two forms, as r²SCAN puts rutile above anatase, and hcp Co above bcc."], "caution": "Some of these results are doubtful; see the notes after them.", "structure": {"cell": {"a": 9.082, "c": 5.607}, "sites": [["Bi", "8c", 0.172, 0.672, 0], ["Pd", "4a", 0, 0, 0.2037], ["O", "16d", 0.1159, 0.1892, 0.192]], "relaxed_in": "r²SCAN", "starting_structure": "a calculated one from the Materials Project"}, "values": {"band_gap_eV": 0.47, "gap_type": "indirect", "valence_top_at": "Γ", "conduction_bottom_at": "near k = (0, 0, 0.36)", "least_direct_gap_eV": 0.82, "least_direct_gap_at": "Γ", "band_gap_with_spin_orbit_eV": 0.49, "least_direct_gap_with_spin_orbit_eV": 0.75}, "ground_state": {"method": "r²SCAN", "program": "dft", "energy_above_hull_meV_per_atom": 84, "band_gap_eV": 0.0, "band_gap_with_spin_orbit_eV": 0.0, "magnetic_order": "none"}, "notes_on_the_results": {"notes": ["In so narrow a gap the coupling may have inverted the bands, which this calculation doesn't check.", "The remaining notes are on the crystal's structure and ground state.", "The crystal lies 84 meV per atom above another structure of this formula, a measured one (COD 1004064) in space group P4/ncc.", "The ground state's bands, in r²SCAN, touch or overlap only slightly, and that functional can close a real gap."]}, "run_times": {"this_property": ["HSE06 single point with band energies, 4 runs (14 atoms): from 26 s (45 k-points, bands at 3 k-points) to 46 s (81 k-points, bands at 8 k-points) on 16 vCPUs (AMD EPYC), summing to 2.4 min.", "HSE06 single point, 2 runs (14 atoms): 16 s (45 k-points) and 22 s (81 k-points) on 16 vCPUs (AMD EPYC).", "HSE06+SOC single point with band energies, 2 runs (14 atoms, 45 k-points): 2.1 min (bands at 3 k-points) and 3.1 min (bands at 2 k-points) on 32 vCPUs (AMD EPYC).", "Together these used 3.6 vCPU-hours."]}}